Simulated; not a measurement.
{"formula": "NaMo(SO4)2", "space_group": "P-3", "property": "band gap", "method": {"name": "HSE06, without phonons or spin–orbit coupling", "program": "dft", "known_error": "In our one test on a magnet of a 4d or 5d metal HSE06's gap was about 2 eV wider than the measured one, and in 44 magnetic insulators of 3d metals it missed by 0.7 eV on average."}, "notes": ["The least direct gap is taken within one spin.", "HSE06's band edges were sought on its k-mesh, at points where the ground state's bands lie at or near their edges, and where its own levels pointed to a narrower gap. So a place that symmetry doesn't fix is usually taken from those bands, and is only rough.", "Excitations within a partly filled d shell can absorb light far below this gap.", "An atomic sphere holds only a third to three quarters of a 4d or 5d ion's spin.", "Coordinates of k are in the reciprocal axes of the conventional cell.", "The remaining notes are on the crystal's structure and ground state.", "The gap in r²SCAN+U may be too narrow, but a U on Mo or W can also open a gap in a crystal that is really a metal.", "r²SCAN+U can choose the wrong magnetic order, or give one to a crystal that really has none."], "caution": "Some of these results are doubtful; see the notes after them.", "values": {"band_gap_eV": 3.96, "gap_type": "between opposite spins", "valence_top_at": "near k = (0.43, −0.34, 0.22)", "conduction_bottom_at": "M", "least_direct_gap_eV": 4.78, "least_direct_gap_at": "near k = (0.24, 0.09, 0.33)", "sizes_of_the_largest_moments_within_atomic_spheres_μB": {"Mo": 1.78}}, "structure": {"cell": {"a": 4.836, "c": 7.566}, "sites": [["Na", "1a", 0, 0, 0], ["Mo", "1b", 0, 0, 0.5], ["S", "2d", "1/3", "2/3", 0.2559], ["O", "2d", "1/3", "2/3", 0.0651], ["O", "6g", 0.0584, 0.3644, 0.3237]], "relaxed_in": "r²SCAN+U (U = 2.7 eV on Mo)", "starting_structure": "a calculated one from the Alexandria database"}, "ground_state": {"method": "r²SCAN+U", "program": "dft", "energy_above_hull_meV_per_atom": 0, "band_gap_eV": 4.36, "magnetic_order": "ferromagnetic", "kind_of_order_is_decided_in_this_method": false}, "notes_on_the_results": {"notes": ["The valence top is in the majority spin, and the conduction bottom in the other.", "At their nearest, the two edges' k-points lie 0.28 Å⁻¹ apart.", "HSE06 can hold up moments and open a false gap in a compound of a 4d or 5d metal that is really a metal, as many ruthenates and molybdates are.", "The remaining notes are on the crystal's structure and ground state.", "The magnetic order is undecided, since the lowest states are too close to rank with confidence."]}, "run_times": {"this_property": ["HSE06 single point with band energies (12 atoms, 36 k-points, bands at 5 k-points, spin-polarised): 21 s on 16 vCPUs (Intel Xeon).", "PBEsol+U single point (12 atoms, 18 k-points, spin-polarised): 5 s on 4 vCPUs (Intel Xeon).", "HSE06 single point (12 atoms, 36 k-points, spin-polarised): 11 s on 16 vCPUs (Intel Xeon).", "Together these used 8.9 vCPU-minutes."]}}